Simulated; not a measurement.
{"material": "amorphous Sn₇₃Ge₂₁Zr₆ oxide", "family": "amorphous oxide semiconductors", "design": {"base": "Sn", "second": "Zr", "second_percent": 6, "third": "Ge", "third_percent": 21, "fourth": null, "fourth_percent": 0}, "nominal_atomic_percent": {"Ge": 7.0, "O": 66.67, "Sn": 24.33, "Zr": 2.0}, "method": "One cell of this glass, which learned potentials quenched from the melt and DFT then relaxed. One cell's values scatter about the glass's. Springs kept the hot anions from pairing. So fast a quench leaves more disorder than a real glass has, and the composition may really crystallise or unmix. VASP then calculated the cells in r²SCAN+rVV10 at one k-point, without spin. A cell counts as relaxed if no force is over 0.15 eV/Å. A learned potential proposes how the ions follow a strain or a field, and directions in which it slides are pinned. That can leave one cell's modulus a fifth too high. The moduli are Voigt's averages, an upper bound. Neighbours are counted within 1.32 times the cation's usual distance to its three nearest anions, and their means are over the cations. The mean bond length averages each kind of bond's median. The formation energy is from the elements' crystals and molecules, whose runs had their own cutoff and k-meshes, with no correction. The electrons' responses are plain r²SCAN's. The spectrum is of independent electrons on a finer mesh, with the empty bands raised by HSE06's shift. Tauc's line is fitted where α is 30,000 to 200,000 per cm, and no gap is given where it ends well below the cells' lowest transitions. The index is at 633 nm, from ε∞ in a finite field, with that spectrum's dispersion.", "check_against_measurements": {"summary": "Against measurements on dense films and bulk glasses of oxides and oxynitrides, this method's mean error, and its root-mean-square error in a change, were: density 1% low and 5% (45 cases); Young's modulus 18% low and 21% (29 cases); index 1% high and 3% (34 cases); dielectric constant κ 3% low and 37% (76 cases); Tauc gap 13% low and 23% (31 cases, and 1 with no value). Over amorphous materials of all sorts, they were 1% high and 2% for 50 bond lengths, and 1% high and 13% for 53 coordination numbers. No formation energy or thermal conductivity was compared.", "properties": {"density": {"bar": "met", "least_change_taken_as_resolved": "12%"}, "Young's modulus": {"bar": "missed, with an error in a change of 21% (23% among films), against a bar of 11% and 64% for predicting no change", "least_change_taken_as_resolved": "26%"}, "refractive index": {"bar": "missed, with an error in a change of 4.1% among films, against a bar of 3.5% and 19% for predicting no change", "least_change_taken_as_resolved": "7%"}, "dielectric constant κ": {"bar": "missed, with an error in a change of 37% (45% among films), against a bar of 15% and 90% for predicting no change", "least_change_taken_as_resolved": "57%"}, "mean bond length": {"bar": "missed, with an error in a change of 2.7% among films, against a bar of 2% and 22% for predicting no change", "least_change_taken_as_resolved": "4%"}, "mean coordination number": {"bar": "missed, with an error in a change of 13% (15% among films), against a bar of 10% and 69% for predicting no change", "least_change_taken_as_resolved": "17%"}}}, "atoms_in_the_cell": {"Ge": 7, "O": 66, "Sn": 24, "Zr": 2}, "density_g_per_cm3": 6.06, "youngs_modulus_gpa": 104.969, "mean_coordination": 5.879, "mean_bond_length_angstrom": 2.038, "formation_energy_ev_per_atom": -1.826, "bulk_modulus_gpa": 97.069, "shear_modulus_gpa": 39.768, "failures": [], "structure_from_the_learned_potential": {"cubic_cell_side_angstrom": 10.847, "positions_angstrom": {"Ge": [[8.928, 8.346, 2.786], [1.501, 7.406, 9.998], [1.261, 0.547, 0.959], [2.552, 6.925, 2.546], [0.308, 4.385, 10.044], [3.612, 6.495, 8.353], [7.017, 3.069, 3.955]], "O": [[7.676, 2.596, 2.359], [8.378, 9.92, 6.072], [8.314, 8.664, 9.408], [6.443, 5.116, 1.744], [5.301, 0.344, 10.605], [5.989, 8.215, 0.216], [3.046, 3.822, 3.001], [3.274, 7.874, 9.823], [1.911, 6.232, 8.748], [10.758, 10.14, 1.484], [10.802, 3.922, 4.129], [5.131, 6.287, 9.279], [1.233, 6.569, 5.748], [10.815, 1.695, 1.991], [2.575, 10.601, 10.747], [2.618, 1.741, 9.077], [7.936, 4.251, 4.752], [7.424, 7.524, 3.022], [0.909, 1.096, 7.144], [3.642, 7.581, 6.929], [8.892, 9.967, 3.484], [9.542, 10.611, 8.445], [1.945, 10.647, 2.588], [9.37, 2.248, 7.394], [4.977, 2.512, 8.788], [10.343, 7.395, 3.238], [4.119, 9.101, 1.714], [7.393, 5.348, 10.034], [9.611, 3.506, 10.277], [3.574, 10.163, 8.516], [0.245, 0.664, 10.212], [4.213, 6.381, 2.273], [0.633, 8.9, 9.796], [4.245, 4.068, 10.743], [5.432, 9.024, 4.11], [0.908, 9.317, 7.311], [6.626, 10.567, 2.386], [10.018, 1.233, 5.009], [0.346, 9.68, 4.856], [4.518, 0.866, 3.945], [9.287, 8.056, 1.03], [10.057, 4.683, 6.516], [8.891, 6.72, 5.331], [7.025, 1.633, 5.059], [1.015, 3.738, 8.647], [5.904, 8.907, 8.425], [3.137, 9.873, 5.57], [1.627, 7.364, 1.017], [1.96, 3.462, 6.01], [8.425, 0.502, 10.825], [4.218, 2.287, 6.381], [1.614, 1.858, 4.035], [7.202, 0.976, 8.371], [7.302, 6.682, 7.586], [10.775, 6.208, 10.224], [6.825, 3.845, 7.456], [5.942, 10.641, 6.384], [2.256, 2.073, 0.99], [5.054, 2.218, 1.469], [5.317, 3.561, 3.909], [9.32, 5.065, 1.954], [7.162, 2.768, 10.506], [1.309, 5.775, 2.98], [3.988, 4.803, 7.814], [2.633, 8.174, 3.756], [0.963, 4.468, 0.854]], "Sn": [[0.065, 0.242, 3.434], [4.726, 4.219, 1.945], [8.949, 1.797, 9.264], [4.507, 9.391, 6.967], [6.764, 1.164, 1.039], [4.308, 9.461, 10.484], [6.09, 1.945, 7.019], [10.842, 2.851, 6.061], [3.471, 2.466, 4.519], [1.13, 3.274, 2.545], [7.61, 9.901, 7.92], [10.304, 10.636, 6.472], [7.989, 4.221, 0.836], [8.094, 5.278, 6.479], [2.82, 3.2, 7.762], [3.624, 10.035, 3.5], [1.726, 8.411, 5.699], [3.909, 1.942, 10.623], [10.688, 6.349, 1.47], [6.961, 10.469, 4.411], [5.711, 7.955, 2.228], [5.742, 4.314, 9.227], [10.552, 5.835, 4.766], [6.907, 7.247, 9.456]], "Zr": [[9.76, 9.719, 10.594], [1.583, 10.756, 8.743]]}}, "structure_relaxed_by_dft": {"cubic_cell_side_angstrom": 10.799, "positions_angstrom": {"Ge": [[8.881, 8.295, 2.824], [1.491, 7.371, 9.942], [1.24, 0.561, 0.951], [2.525, 6.884, 2.534], [0.302, 4.381, 9.973], [3.613, 6.445, 8.306], [6.992, 3.097, 3.951]], "O": [[7.645, 2.613, 2.352], [8.325, 9.84, 6.049], [8.279, 8.622, 9.381], [6.393, 5.131, 1.692], [5.279, 0.336, 10.55], [5.985, 8.169, 0.234], [3.013, 3.804, 2.99], [3.27, 7.82, 9.782], [1.9, 6.189, 8.695], [10.699, 10.087, 1.49], [10.711, 3.882, 4.11], [5.125, 6.224, 9.255], [1.282, 6.495, 5.719], [10.735, 1.699, 1.975], [2.564, 10.58, 10.696], [2.598, 1.728, 9.011], [7.848, 4.344, 4.724], [7.388, 7.44, 3.059], [0.911, 1.067, 7.069], [3.65, 7.537, 6.881], [8.833, 9.928, 3.487], [9.532, 10.531, 8.4], [1.951, 10.608, 2.565], [9.327, 2.243, 7.36], [4.967, 2.479, 8.753], [10.323, 7.37, 3.234], [4.103, 9.029, 1.705], [7.437, 5.341, 9.978], [9.573, 3.478, 10.249], [3.534, 10.102, 8.475], [0.209, 0.696, 10.15], [4.185, 6.327, 2.274], [0.636, 8.881, 9.761], [4.203, 4.05, 10.69], [5.418, 8.967, 4.103], [0.897, 9.226, 7.274], [6.584, 10.537, 2.374], [9.945, 1.203, 4.985], [0.352, 9.602, 4.808], [4.514, 0.865, 3.919], [9.209, 8.007, 1.043], [10.011, 4.66, 6.505], [8.918, 6.762, 5.356], [7.022, 1.659, 5.051], [0.996, 3.707, 8.577], [5.857, 8.884, 8.416], [3.119, 9.846, 5.542], [1.61, 7.348, 1.014], [1.954, 3.45, 5.955], [8.391, 0.512, 10.785], [4.215, 2.269, 6.347], [1.584, 1.832, 4.025], [7.215, 0.974, 8.348], [7.246, 6.733, 7.527], [10.695, 6.2, 10.154], [6.814, 3.859, 7.437], [5.914, 10.615, 6.36], [2.214, 2.098, 0.969], [5.006, 2.198, 1.473], [5.284, 3.565, 3.889], [9.296, 5.035, 1.972], [7.083, 2.797, 10.472], [1.287, 5.724, 2.969], [3.982, 4.771, 7.743], [2.625, 8.128, 3.745], [0.968, 4.48, 0.826]], "Sn": [[0.08, 0.247, 3.423], [4.689, 4.198, 1.929], [9.014, 1.751, 9.228], [4.487, 9.357, 6.933], [6.725, 1.172, 1.026], [4.297, 9.407, 10.442], [6.093, 1.957, 7.006], [10.787, 2.821, 6.025], [3.445, 2.454, 4.497], [1.1, 3.28, 2.524], [7.574, 9.848, 7.894], [10.255, 10.535, 6.416], [7.964, 4.216, 0.842], [8.07, 5.314, 6.467], [2.813, 3.186, 7.704], [3.623, 9.982, 3.476], [1.738, 8.347, 5.672], [3.869, 1.919, 10.571], [10.625, 6.342, 1.453], [6.913, 10.449, 4.387], [5.687, 7.854, 2.227], [5.759, 4.262, 9.232], [10.526, 5.8, 4.756], [6.881, 7.209, 9.428]], "Zr": [[9.701, 9.655, 10.564], [1.56, 10.704, 8.684]]}}, "run_times": ["melt and quench on the learned potential PET-MAD-S 1.6 (with VASP's single points, to correct its pressure), 6 runs (99 to 102 atoms): 2,546 to 5,597 s each on 16 vCPUs (AMD EPYC, Intel Xeon).", "r²SCAN+rVV10 relaxation in VASP, 6 runs (99 to 102 atoms): 556 to 3,425 s each on 16 vCPUs (AMD EPYC).", "r²SCAN response to a field in VASP, 4 runs (99 to 102 atoms): 2,798 to 5,727 s each on 16 vCPUs (AMD EPYC).", "r²SCAN+rVV10 force constants in VASP, 4 runs (99 to 102 atoms): 1,320 to 3,044 s each on 16 vCPUs (AMD EPYC).", "r²SCAN+rVV10 elastic constants in VASP, 6 runs (99 to 102 atoms): 2,009 to 3,762 s each on 16 vCPUs (AMD EPYC).", "HSE06 levels in VASP, 4 runs (99 to 102 atoms): 357 to 521 s each on 16 vCPUs (AMD EPYC).", "r²SCAN optical spectrum in VASP, 4 runs (99 to 102 atoms): 1,288 to 2,244 s each on 16 vCPUs (AMD EPYC)."]}